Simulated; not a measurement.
{"formula": "C12H12Br2CdN4O6", "space_group": "Fdd2", "property": "band gap", "method": {"name": "HSE06, without phonons or spin–orbit coupling, but for the values that name the coupling", "program": "dft", "known_error": "In our tests on 150 semiconductors to which it gave 1 to 4 eV, HSE06 missed the measured gap by 0.3 eV on average, and was up to about 1 eV too narrow in ionic ones."}, "notes": ["Coordinates of k are in the reciprocal axes of the conventional cell."], "values": {"band_gap_eV": 2.87, "gap_type": "direct", "valence_top_at": "zone-boundary point k = (1, 0, 0)", "conduction_bottom_at": "zone-boundary point k = (1, 0, 0)", "least_direct_gap_eV": 2.87, "band_gap_with_spin_orbit_eV": 2.83}, "structure": {"cell": {"a": 15.563, "b": 56.585, "c": 3.888}, "sites": [["Cd", "8a", 0, 0, 0.0011], ["C", "16b", 0.0083, 0.2164, 0.577], ["C", "16b", 0.0215, 0.1745, 0.6287], ["C", "16b", 0.0224, 0.3047, 0.198], ["C", "16b", 0.0961, 0.4039, 0.6043], ["C", "16b", 0.0985, 0.1746, 0.4406], ["C", "16b", 0.1246, 0.4465, 0.574], ["O", "16b", 0.0138, 0.1338, 0.6609], ["O", "16b", 0.0767, 0.3456, 0.4615], ["O", "16b", 0.1074, 0.2366, 0.2548], ["N", "16b", 0.0165, 0.3473, 0.2595], ["N", "16b", 0.0813, 0.2167, 0.386], ["H", "16b", 0.0225, 0.2666, 0.1172], ["H", "16b", 0.0385, 0.4098, 0.4702], ["H", "16b", 0.0813, 0.305, 0.3453], ["H", "16b", 0.0678, 0.4488, 0.4176], ["H", "16b", 0.1297, 0.3909, 0.4463], ["H", "16b", 0.0767, 0.3942, 0.8347], ["Br", "16b", 0.0475, 0.0315, 0.4992]], "relaxed_in": "r²SCAN+rVV10", "starting_structure": "a measured one from the Crystallography Open Database"}, "ground_state": {"method": "r²SCAN+rVV10", "program": "dft", "energy_above_hull_meV_per_atom": 473, "band_gap_eV": 2.18, "magnetic_order": "none"}, "notes_on_the_results": {"notes": ["The gap with spin–orbit coupling is HSE06's, less the 0.04 eV that the coupling takes from the gap in r²SCAN on this structure."]}, "run_times": {"this_property": ["HSE06 single point with band energies (74 atoms, 15 k-points, bands at 5 k-points): 81 s on 32 vCPUs (AMD EPYC).", "r²SCAN single point, 2 runs (74 atoms): 22 s (45 k-points) and 25 s (36 k-points) on 16 vCPUs (AMD EPYC).", "r²SCAN single point with band energies, 3 runs (74 atoms, 36 k-points): from 30 s (bands at 7 k-points) to 57 s (bands at 43 k-points) on 16 vCPUs (AMD EPYC), summing to 2.1 min.", "r²SCAN+SOC single point with band energies (74 atoms, 36 k-points, with a search for the band edges over many further k-points): 4.2 min on 16 vCPUs (AMD EPYC).", "Together these used 2.6 vCPU-hours.", "Of these, the runs added for a study of the band edges with spin–orbit coupling (methods run: r²SCAN, r²SCAN+SOC) used 1.9 vCPU-hours.", "A calculation may also rest on runs that weren't added for it."]}}